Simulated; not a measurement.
{"film": "Rh", "face": "Rh(111)", "precursor": "Rh(CH2CHCH2)(CO)2", "co_reactants": ["NH3", "H2"], "about": "A calculated cycle of thermal atomic layer deposition (ALD), in growth on one face of the film itself, so it says nothing of nucleation on another material. Its values are calculated, and use a measurement only where they say so. The precursor and the process may never have been tried, and volatility wasn't calculated. * marks an adsorbed species, (g) a gas and (s) a solid. Formulas show which atoms are joined, and no multiple bonds.", "caveat": "In rev-vdW-DF2's tests of this slab with Cl, CO and an adatom, a finer k-mesh than the energies' moved an energy of adsorption by up to 0.01 eV (0.6%), a wider cell (where the site was the same) by 0.04 eV (2.1%), and more held layers by 0.06 eV (3.0%), where the percentages are of those energies' mean size. The clean slab has no moment in rev-vdW-DF2, but r²SCAN+rVV10 has a magnetic state that is 3 meV an atom lower, which isn't used.", "series": ["Thermal ALD on Rh(111) with NH3 and then H2, in which the metal's precursor changes", "Thermal ALD on Rh(111) from Rh(CH2CHCH2)(CO)2, in which the co-reactant changes", "Thermal ALD from Rh(CH2CHCH2)(CO)2 and NH3 and then H2, in which the film or its face changes"], "conditions": "Rh(CH2CHCH2)(CO)2 at 10 Pa for 2 s, then NH3 at 100 Pa for 10 s, then H2 at 100 Pa for 10 s, each followed by 5 s in vacuum.", "method": {"slab": "The slab was cut from the crystal at rev-vdW-DF2's lattice (a = 3.811 Å), and is 6.6 Å thick, with its lowest 50% of atoms held.", "dft": "Plane-wave PAW DFT in our DFT code. Each adsorbed fragment and each step was calculated alone on a slab about 11 to 14 Å wide. Learned potentials proposed poses and paths, and rev-vdW-DF2 gave the structures and the adsorbates' harmonic vibrations. r²SCAN+rVV10, optB88-vdW and RPBE are single points on those. optB88-vdW is close kin to rev-vdW-DF2, so their agreement shows little. RPBE has no dispersion, and can leave a molecule unbound on those structures, which acts as a false barrier to its landing, so its kinetics means little for bulky precursors.", "network": "The steps were listed by rule: the loss of each ligand, the scissions of small fragments, chosen transfers of H and of ligands, and the ways to volatile products. A step outside that list may be faster. A metal complex or silane that any of our cycles doses is taken only in the pose in which it lands, even where a step makes it on the face. Some have a form that is lower by 0.2 to about 2 eV, so such a step can be far too slow. A larger ligand breaks down only by the one or two routes that a rough search with the learned potential PET-MAD found easiest, and takes H in one order. That choice matters: for one Ru precursor, adding other cycles' carbon fragments cut the growth 7 to 600 times, and the precursor's own deposition thousands of times.", "rates": "Harmonic transition-state theory, on the adsorbates' own modes less a saddle's lowest, with those under 50 cm⁻¹ raised to that, and ideal gases with their full entropy. There's no tunnelling, and equivalent paths count once. Diffusion and a molecule's landing in its adsorbed state are assumed to have no barrier. An atom joins or leaves a solid, with no barrier, as a bare adatom. On a flat face a lone one usually lies well above the solid, so the last ligand may leave more easily at a real step or island. A metal atom can also do so with one of the face's O, as at a kink, and in a further run with one halogen. Either can give etching, which may or may not be real. Where DFT's layers of a compound film's own elements, or of Al or Zn, gather into islands, atoms also pass straight between those and the solids, which can speed etching as well as growth, though a step's values are a lone adatom's. Other atoms first have to leave theirs.", "simulation": "Our own mean-field rate equations, with 15 sites a nm² and nothing fitted to measurements, ran from the clean face for up to 100 cycles. Residues can go on building up for thousands, so even a growth that isn't marked as still changing may later fall, or stop. By-products never return, one with a metal, Si or B but no C or H leaves no faster than its vapour pressure in that functional allows (where it isn't also a reactant, and the calculated solids and 100 Pa of O2 can make it up; RPBE's is often many powers of ten above the others', and can give false etching), and the face keeps its structure. In a cycle, residues stay on top and block the face, and a solid that their chemical potentials favour is only noted. The precursor was also run by itself, on the steps that all its cycles on this face share, and once more with its metal's carbides, nitrides, oxides and phosphides free to grow and one atomic layer of the film within reach. Any carbon of its own can also become graphite, with no barrier, in a third such run, and in no other. In those three its own O, and its N except on a nitride, are crowded as its other fragments are. No other solid has a surface of its own, so the model can miss the growth of an oxide that ends a real window. The cycles ended sooner only where they repeated exactly, or were very slow to integrate. Any others are marked as still changing if their deposit varied by over 5% plus 0.005 atoms a nm² in the last 30, unless they swing. A swing's mean can depend on the time steps. Bare foreign adatoms that are under 1e-20 a site name no solid, unless the face also holds islands of them, or bare carbon chains.", "crowding": "A fragment's binding weakens as in DFT's layers of it, or of one with the same two or more atoms other than H, and steeply beyond the densest, which a small cell can make too sharp for a large ligand. Any other, and NH3, is raised by the layer's spreading pressure times its van der Waals footprint, and if it's volatile by at most its binding. Any attraction in DFT's layers is left out, unless single atoms gather into islands. A gas with a calculated vapour pressure counts as volatile above 1e-4 Pa, a sharp switch that can itself start or stop the growth. Only this cycle's own layers lend their curves, so another cycle on this face may crowd the same fragment differently. A molecule that may lie on top of the layer takes almost no room, so one that evaporates slowly can pile up past a layer. A metal complex's saddle is raised as its reactants are, and any other by the mean of its two sides. There are no hydrogen bonds between unlike species, so NH3 and H2O are hindered too much. In 5678 of our rev-vdW-DF2 calculations of a fragment or a saddle in a layer of another, made after this rule was chosen, the mean rise was 0.52 eV, and 0.80 eV by this rule, whose mean error was 0.50 eV (77% of the rises' mean size). 40% of those layers were of O, CO, Cl or F, and 75% on pure metals. A full layer can jam, since a step's products need their whole size in it, which can give a false lack of growth. Growth can be very sensitive to those sizes: making one residue 7% smaller cut one cycle's a hundredfold, and giving fragments that differ only in H their own sizes, in place of one, moved some onsets by over 200 K, in several functionals alike. The model also assumes that H crowds only H, that bare metal atoms crowd only each other, that a co-reactant's own O, N, halogen, Si, B, Al or Zn species crowd only each other (but for O beside a halide or oxide precursor), and that all the rest crowd each other. In DFT's layers those groups do crowd each other. The assumption stands in for a real layer's defects and for reactions on top of it, so the groups' amounts can add up to more than a real face holds. One further run has a single group. Where a layer was calculated in two cells, and its lone fragment binds more strongly in the wider one than in the narrower, that gain is left out, as is any smaller repulsion."}, "checks_against_measurements": ["This model missed our pass mark against published processes (70% of each outcome right, and temperatures within 50 K, better than guessing their median and 75% in order). So did an earlier version, whose cases guided its changes. It ran at its own doses, on flat faces, and is fitted to no case, but wasn't built blind to any. Growth counted, self-limited or not, at any temperature that the paper tried, unless one foreign solid stayed favoured. The figures are rev-vdW-DF2's. Its new cases are too few for a pass. Of 6 processes that grew the metal, it grew it in 3, but all of those are just old cases with one more dose. In 6 that grew an oxide or a nitride, it grew no metal, but nothing else either. For 7 precursors, its temperatures of decomposition were a mean 219 K from the published ones (42% of the absolute temperature; +162 K with its sign), or 120 K (23%; +40 K) if their carbon can become graphite, against 85 K for guessing their median. Many of the published ones are only upper bounds, and one is disputed. On the old cases, which are no test of the changes, it grew the metal in 19 of the 24 that did (RPBE in 4, and rev-vdW-DF2 in 2 if every adsorbate crowds every other), and wrongly in 3 of the 11 that didn't. It was off by 78 K (16%; +58 K) in 18 lowest reported temperatures of growth, against 47 K for guessing, and by 267 K (50%; +255 K) in 8 of decomposition, or 126 K (24%; +37 K) with graphite, against 86 K. Temperatures outside 50 to 650 °C count as those ends, and without graphite 9 of the 15 precursors didn't decompose below 650 °C. Most of the processes that grew the metal burn the ligands of Ru, Rh or Ir, and none confirms the model's growth from a chloride, or of a silicide or an aluminide.", "Against the tabulated enthalpies of 26 whole reactions of 12 precursors (halides, carbonyls and RuO₄), for each molecule of precursor, the mean absolute error was 1.57 eV (47% of the mean size) in rev-vdW-DF2, 1.59 (47%) in r²SCAN+rVV10, 1.94 (57%) in optB88-vdW and 1.76 (52%) in RPBE. Every one was too far uphill in every method, so the methods' spread doesn't show this error. VASP repeated three of them in all but RPBE, and was a further 0.05 to 0.36 eV uphill (2% to 13% of the error). In rev-vdW-DF2, 93 differences between them of over 0.3 eV (5.1 on average) were 15% off, and 95% had the right sign. So rev-vdW-DF2 missed our pass mark (0.5 eV and 15%). For 3 that burn two precursors' ligands, the mean absolute error was 5.53 eV (8.9% of the mean size) in rev-vdW-DF2, 4.46 (7.1%) in r²SCAN+rVV10, 5.67 (9.1%) in optB88-vdW and 4.88 (7.8%) in RPBE. So rev-vdW-DF2 missed our pass mark (the same).", "Against 15 barriers of small molecules on Ru, Rh, Ir and NiAl, derived from measurements (three are those of functionals that match molecular beams, one of them RPBE), the mean absolute error was 0.41 eV (46% of the mean size) in rev-vdW-DF2, 0.50 (55%) in r²SCAN+rVV10, 0.35 (39%) in optB88-vdW and 0.16 (18%) in RPBE. On average rev-vdW-DF2 put the 7 from the gas 0.56 eV (77%) too low, the 5 splittings on the surface 0.29 eV (31%) too low and the 3 recombinations 0.28 eV (22%) too high. In rev-vdW-DF2, 29 differences between them of over 0.2 eV (0.87 on average) were 58% off, and 86% had the right sign. So rev-vdW-DF2 missed our pass mark (0.2 eV and 25%, with differences under 50% off and 85% right in sign). RPBE met it. Trends between faces are barely tested. No measured case had a halogen, a precursor or a large ligand, or was on Mo or a silicide.", "Against 9 binding energies of H, O and small molecules on Ru, Rh and Ir, derived from measurements, the mean absolute error was 0.33 eV (29% of the mean size) in rev-vdW-DF2, 0.49 (43%) in r²SCAN+rVV10, 0.33 (29%) in optB88-vdW and 0.29 (25%) in RPBE. In rev-vdW-DF2, all of them were too strong. RPBE's error is mostly that of NH₃ and two alkanes, which it binds too weakly or not at all. In rev-vdW-DF2, 7 differences between them of over 0.2 eV (0.61 on average) were 25% off, and 100% had the right sign. So rev-vdW-DF2 missed our pass mark (0.2 eV and 25%, with differences under 50% off and 85% right in sign). Trends between faces are barely tested. No measured case had a halogen, a precursor or a large ligand, or was on Mo or a compound."], "this_network": {"fragments": 60, "steps": {"with a saddle": 98}, "layers": 17}, "how_steps_are_given": "Each functional's list is the reaction energy and the barrier (electronic, in eV), and log10 of the rate constant per second at 200, 300 and 400 °C. All are for the bare face, and count from reactants that lie apart, so crowding changes them. A rate is the constant times each reactant's coverage, and a landing's is for one site at its dose's pressure. The bonds and the prefactor are rev-vdW-DF2's, and the prefactor goes with the electronic barrier at 300 °C. The lists of fastest steps rank only scissions, chosen transfers and desorption, and not additions or most other reverse steps, which may be faster.", "cycle": {"simulation": "rev-vdW-DF2's at 200 °C", "outcome": "self-limited growth", "its last cycle's balance for each Rh atom, to two figures, without traces but with side reactions, which an endless supply of gas can make huge": "Rh(CH2CHCH2)(CO)2(g) + 1.9 H2(g) → Rh(s) + 0.46 CH3CHCH2(g) + 0.087 C2H2(g) + 2 CO(g) + 1.4 CH4(g)", "route": "One closed route along that cycle's net flows, for one unit of Rh. Others run beside it, so its net reaction needn't be the balance. On balance this route takes up no NH3.", "net": {"reaction": "Rh(CH2CHCH2)(CO)2(g) + 1/2 H2(g) → Rh(s) + CH3CHCH2(g) + 2 CO(g)", "electronic energy, and free energy at 200, 300 and 400 °C with each gas at 1 bar, in eV": {"rev-vdW-DF2": [0.66, -0.41, -0.63, -0.84], "r²SCAN+rVV10": [0.69, -0.37, -0.59, -0.81], "optB88-vdW": [0.62, -0.44, -0.66, -0.88], "RPBE": [0.76, -0.31, -0.53, -0.74]}, "agreement": "The functionals agree on the sign at 300 °C, where they differ by up to 0.13 eV, or 22% of its mean size.", "by_other_methods": {"about": "Enthalpy at 298 K, partly from measurement. The gases and the solid's free atoms are in each method, in Gaussians, with rev-vdW-DF2's vibrations. The atoms condense by their elements' measured enthalpies of sublimation (CRC Handbook, 2000), and a compound forms from its elements in rev-vdW-DF2. It has no spin–orbit coupling, whose lowering of a heavy atom would put deposition further downhill. No rate or simulation uses it. Against the tabulated enthalpies of 12 reductions of gaseous halides and oxides by H₂, the mean absolute error was 0.46 eV (20% of the mean size) in ωB97M-V, 0.55 (23%) in ωB97M(2) and 0.35 (15%) in CCSD(T). So ωB97M-V missed our pass mark (0.5 eV and 15%). On the 26 reactions by which the slabs' methods were checked, the mean absolute error was 0.72 eV (21% of the mean size) in ωB97M-V, 0.85 (25%) in ωB97M(2) and 0.32 (9.4%) in CCSD(T). On the 3 that burn ligands, the mean absolute error was 1.68 eV (2.7% of the mean size) in ωB97M-V, 1.68 (2.7%) in ωB97M(2) and 0.32 (2.1%) in CCSD(T) (on the 1 that gave a value). No scored case had Rh or Ir.", "enthalpy_at_25_°C_eV": {"CCSD(T)": -0.06, "ωB97M-V": -0.48, "ωB97M(2)": 0.17}}}, "doses": [{"dose": "Rh(CH2CHCH2)(CO)2", "sum": "Rh(CH2CHCH2)(CO)2(g) → Rh(s) + CCHC* + 2 CO(g) + 2 H2(g)", "steps": [{"step": "Rh(CH2CHCH2)(CO)2(g) → Rh(CH2CHCH2)(CO)2*", "rev-vdW-DF2": [-3.27, 0.0, 3.8, 3.7, 3.7], "r²SCAN+rVV10": [-3.78, 0.0, 3.8, 3.7, 3.7], "optB88-vdW": [-3.25, 0.0, 3.8, 3.7, 3.7], "RPBE": [-1.63, 0.0, 3.8, 3.7, 3.7]}, {"step": "Rh(CH2CHCH2)(CO)2* → Rh(CH2CHCH)(CO)2* + H*", "rev-vdW-DF2": [-0.18, 0.69, 6.8, 7.7, 8.4], "r²SCAN+rVV10": [-0.32, 0.57, 8.0, 8.7, 9.3], "optB88-vdW": [-0.02, 0.89, 4.6, 5.9, 6.8], "RPBE": [0.27, 1.21, 1.2, 3.1, 4.5], "bonds_at_the_saddle": "C–H 1.56 Å", "log10_prefactor": 13.8}, {"step": "Rh(CH2CHCH)(CO)2* → Rh(CO)2* + CH2CHCH*", "note": "Its top is the highest of several saddles.", "rev-vdW-DF2": [0.06, 7.0, 8.2, 9.0], "r²SCAN+rVV10": [0.01, 0.66, 6.9, 8.0, 8.8], "optB88-vdW": [0.12, 0.65, 6.9, 8.1, 8.9], "RPBE": [0.15, 0.61, 7.3, 8.4, 9.2], "bonds_at_the_saddle": "Rh–C 3.49 Å", "log10_prefactor": 13.8}, {"step": "Rh(CO)2* → Rh(CO)* + CO*", "rev-vdW-DF2": [0.16, 0.29, 10.0, 10.6, 11.0], "r²SCAN+rVV10": [0.25, 0.35, 9.4, 10.1, 10.5], "optB88-vdW": [0.13, 0.24, 10.6, 11.0, 11.4], "RPBE": [0.0, 0.12, 11.8, 12.0, 12.2], "bonds_at_the_saddle": "Rh–O 3.14 Å", "log10_prefactor": 13.1}, {"step": "CH2CHCH* → CH2CHC* + H*", "rev-vdW-DF2": [-0.22, 0.32, 10.7, 11.1, 11.4], "r²SCAN+rVV10": [-0.28, 0.3, 10.9, 11.3, 11.5], "optB88-vdW": [-0.15, 0.4, 9.9, 10.4, 10.8], "RPBE": [-0.17, 0.38, 10.1, 10.6, 11.0], "bonds_at_the_saddle": "C–H 1.57 Å", "log10_prefactor": 13.9}, {"step": "CH2CHC* → CHCHC* + H*", "rev-vdW-DF2": [0.02, 0.55, 8.4, 9.2, 9.8], "r²SCAN+rVV10": [-0.09, 0.49, 9.1, 9.8, 10.3], "optB88-vdW": [0.13, 0.66, 7.2, 8.2, 9.0], "RPBE": [0.15, 0.68, 7.0, 8.1, 8.9], "bonds_at_the_saddle": "C–H 1.58 Å", "log10_prefactor": 14.1}, {"step": "CHCHC* → CCHC* + H*", "rev-vdW-DF2": [0.23, 0.75, 6.4, 7.6, 8.4], "r²SCAN+rVV10": [0.19, 0.75, 6.4, 7.6, 8.4], "optB88-vdW": [0.32, 0.84, 5.5, 6.8, 7.8], "RPBE": [0.29, 0.81, 5.8, 7.1, 8.0], "bonds_at_the_saddle": "C–H 1.63 Å", "log10_prefactor": 14.2}, {"step": "Rh(CO)* → Rh* + CO*", "rev-vdW-DF2": [0.14, 0.35, 9.2, 9.9, 10.3], "r²SCAN+rVV10": [0.17, 0.31, 9.6, 10.2, 10.6], "optB88-vdW": [0.18, 0.34, 9.3, 9.9, 10.4], "RPBE": [0.25, 0.42, 8.5, 9.3, 9.8], "bonds_at_the_saddle": "Rh–C 2.54 Å", "log10_prefactor": 12.9}, {"step": "CO* → CO(g)", "times": "2", "rev-vdW-DF2": [2.1, 2.1, -5.7, -1.9, 0.7], "r²SCAN+rVV10": [2.3, 2.3, -7.8, -3.7, -0.8], "optB88-vdW": [2.0, 2.0, -4.6, -1.0, 1.5], "RPBE": [1.58, 1.58, -0.2, 2.7, 4.6], "log10_prefactor": 16.6}, {"step": "2 H* → H2*, with no saddle by assumption", "times": "2", "note": "Many starts of H2* fell apart as they relaxed on the learned potential PET-MAD, so the simulation lets it split and rejoin with no saddle, beside any path that has one. DFT didn't test that.", "reaction_energy_eV": {"rev-vdW-DF2": 0.57, "r²SCAN+rVV10": 0.62, "optB88-vdW": 0.53, "RPBE": 0.53}}, {"step": "H2* → H2(g)", "times": "2", "rev-vdW-DF2": [0.47, 0.47, 9.4, 10.2, 10.7], "r²SCAN+rVV10": [0.65, 0.65, 7.4, 8.6, 9.3], "optB88-vdW": [0.39, 0.39, 10.3, 10.9, 11.3], "RPBE": [0.22, 0.22, 12.0, 12.3, 12.6], "log10_prefactor": 14.3}, {"step": "Rh* → Rh(s)", "reaction_energy_eV": {"rev-vdW-DF2": -1.55, "r²SCAN+rVV10": -1.62, "optB88-vdW": -1.47, "RPBE": -1.36}}]}, {"dose": "H2", "sum": "CCHC* + 5/2 H2(g) → CH3CHCH2(g)", "steps": [{"step": "H2(g) → H2*", "times": "5/2", "rev-vdW-DF2": [-0.47, 0.0, 5.8, 5.7, 5.7], "r²SCAN+rVV10": [-0.65, 0.0, 5.8, 5.7, 5.7], "optB88-vdW": [-0.39, 0.0, 5.8, 5.7, 5.7], "RPBE": [-0.22, 0.0, 5.8, 5.7, 5.7]}, {"step": "H2* → 2 H*, with no saddle by assumption", "times": "5/2", "note": "Many starts of H2* fell apart as they relaxed on the learned potential PET-MAD, so the simulation lets it split and rejoin with no saddle, beside any path that has one. DFT didn't test that.", "reaction_energy_eV": {"rev-vdW-DF2": -0.57, "r²SCAN+rVV10": -0.62, "optB88-vdW": -0.53, "RPBE": -0.53}}, {"step": "CCHC* + H* → CHCHC*", "rev-vdW-DF2": [-0.23, 0.52, 7.6, 8.6, 9.3], "r²SCAN+rVV10": [-0.19, 0.57, 7.2, 8.2, 9.0], "optB88-vdW": [-0.32, 0.52, 7.6, 8.6, 9.3], "RPBE": [-0.29, 0.52, 7.6, 8.6, 9.3], "bonds_at_the_saddle": "C–H 1.63 Å", "log10_prefactor": 13.2}, {"step": "CHCHC* + H* → CH2CHC*", "rev-vdW-DF2": [-0.02, 0.53, 7.3, 8.4, 9.1], "r²SCAN+rVV10": [0.09, 0.58, 6.8, 8.0, 8.8], "optB88-vdW": [-0.13, 0.54, 7.3, 8.3, 9.1], "RPBE": [-0.15, 0.53, 7.4, 8.4, 9.1], "bonds_at_the_saddle": "C–H 1.58 Å", "log10_prefactor": 13.1}, {"step": "CH2CHC* + H* → CH2CHCH*", "rev-vdW-DF2": [0.22, 0.54, 7.4, 8.4, 9.2], "r²SCAN+rVV10": [0.28, 0.59, 7.0, 8.1, 8.9], "optB88-vdW": [0.15, 0.55, 7.4, 8.4, 9.2], "RPBE": [0.17, 0.55, 7.4, 8.4, 9.2], "bonds_at_the_saddle": "C–H 1.57 Å", "log10_prefactor": 13.2}, {"step": "CH2CHCH* + H* → CH2CHCH2*", "rev-vdW-DF2": [-0.06, 0.48, 7.8, 8.8, 9.4], "r²SCAN+rVV10": [0.0, 0.51, 7.5, 8.5, 9.2], "optB88-vdW": [-0.17, 0.48, 7.8, 8.7, 9.4], "RPBE": [-0.19, 0.49, 7.7, 8.6, 9.3], "bonds_at_the_saddle": "C–H 1.60 Å", "log10_prefactor": 13.0}, {"step": "CH2CHCH2* + H* → CH3CHCH2*", "rev-vdW-DF2": [0.39, 0.74, 5.0, 6.4, 7.4], "r²SCAN+rVV10": [0.47, 0.8, 4.3, 5.8, 6.9], "optB88-vdW": [0.31, 0.75, 4.8, 6.3, 7.3], "RPBE": [0.19, 0.69, 5.4, 6.8, 7.7], "bonds_at_the_saddle": "C–H 1.34 Å", "log10_prefactor": 12.9}, {"step": "CH3CHCH2* → CH3CHCH2(g)", "rev-vdW-DF2": [1.27, 1.27, 4.0, 6.2, 7.7], "r²SCAN+rVV10": [1.54, 1.54, 1.1, 3.8, 5.7], "optB88-vdW": [1.26, 1.26, 4.1, 6.3, 7.8], "RPBE": [0.29, 0.29, 13.0, 13.1, 13.1], "log10_prefactor": 17.4}]}]}, "competing_reactions": {"fastest_steps_of_each_reactant_and_ligand": {"Rh(CH2CHCH2)(CO)2*": [{"step": "Rh(CH2CHCH2)(CO)2* → Rh(CH2CHCH2)(CO)* + CO*", "rev-vdW-DF2": [-0.11, 0.25, 10.7, 11.1, 11.5], "r²SCAN+rVV10": [-0.1, 0.24, 10.8, 11.3, 11.6], "optB88-vdW": [-0.07, 0.26, 10.6, 11.1, 11.4], "RPBE": [-0.14, 0.22, 11.1, 11.5, 11.7], "bonds_at_the_saddle": "Rh–C 2.76 Å", "log10_prefactor": 13.4}, {"step": "Rh(CH2CHCH2)(CO)2* → Rh(CO)2* + CH2CHCH2*", "note": "Its top is the highest of several saddles.", "rev-vdW-DF2": [-0.18, 0.53, 7.6, 8.4, 9.0], "r²SCAN+rVV10": [-0.3, 0.5, 7.9, 8.7, 9.2], "optB88-vdW": [-0.08, 0.61, 6.8, 7.8, 8.4], "RPBE": [0.23, 0.93, 3.4, 4.9, 6.0], "bonds_at_the_saddle": "Rh–C 2.20 Å", "log10_prefactor": 13.1}, {"step": "Rh(CH2CHCH2)(CO)2* → Rh(CH2CHCH)(CO)2* + H*", "values": "as above"}, {"step": "Rh(CH2CHCH2)(CO)2* → Rh(CH2CHCH2)(CO)2(g)", "rev-vdW-DF2": [3.27, 3.27, -15.7, -9.8, -5.7], "r²SCAN+rVV10": [3.78, 3.78, -21.2, -14.3, -9.5], "optB88-vdW": [3.25, 3.25, -15.5, -9.7, -5.5], "RPBE": [1.63, 1.63, 1.7, 4.6, 6.6], "log10_prefactor": 18.9}], "NH3*": [{"step": "NH3* → NH3(g)", "rev-vdW-DF2": [1.14, 1.14, 4.3, 6.2, 7.5], "r²SCAN+rVV10": [1.26, 1.26, 3.0, 5.1, 6.5], "optB88-vdW": [1.13, 1.13, 4.4, 6.2, 7.5], "RPBE": [0.59, 0.59, 10.1, 11.0, 11.6], "log10_prefactor": 16.2}, {"step": "NH3* + O* → NH2* + OH*", "rev-vdW-DF2": [0.42, 1.04, 2.2, 4.0, 5.2], "r²SCAN+rVV10": [0.34, 1.04, 2.1, 3.9, 5.2], "optB88-vdW": [0.44, 1.03, 2.2, 4.0, 5.3], "RPBE": [0.59, 1.06, 1.9, 3.7, 5.0], "bonds_at_the_saddle": "N–H 2.11 Å, H–O 0.99 Å", "log10_prefactor": 13.1}, {"step": "NH3* + NH* → 2 NH2*", "rev-vdW-DF2": [0.42, 1.15, 1.4, 3.3, 4.6], "r²SCAN+rVV10": [0.39, 1.19, 1.0, 2.9, 4.3], "optB88-vdW": [0.41, 1.15, 1.4, 3.3, 4.6], "RPBE": [0.48, 1.18, 1.1, 3.1, 4.4], "bonds_at_the_saddle": "N–H 1.21 Å, H–N 1.38 Å", "log10_prefactor": 13.4}, {"step": "NH3* → NH2* + H*", "rev-vdW-DF2": [0.13, 1.37, -0.7, 1.6, 3.2], "r²SCAN+rVV10": [0.05, 1.38, -0.8, 1.5, 3.1], "optB88-vdW": [0.19, 1.42, -1.3, 1.1, 2.7], "RPBE": [0.29, 1.52, -2.3, 0.2, 2.0], "bonds_at_the_saddle": "N–H 1.43 Å", "log10_prefactor": 13.6}], "H2*": [{"step": "H2* → 2 H*", "rev-vdW-DF2": [-0.57, 0.02, 13.0, 13.1, 13.1], "r²SCAN+rVV10": [-0.62, 0.01, 13.0, 13.1, 13.1], "optB88-vdW": [-0.53, 0.04, 13.0, 13.1, 13.1], "RPBE": [-0.53, 0.03, 13.0, 13.1, 13.1], "bonds_at_the_saddle": "H–H 1.17 Å", "log10_prefactor": 13.3}, {"step": "H2* → H2(g)", "values": "as above"}], "CH2CHCH2*": [{"step": "CH2CHCH2* → CH2CHCH* + H*", "rev-vdW-DF2": [0.06, 0.53, 8.2, 9.0, 9.5], "r²SCAN+rVV10": [0.0, 0.5, 8.6, 9.3, 9.8], "optB88-vdW": [0.17, 0.66, 6.9, 7.9, 8.6], "RPBE": [0.19, 0.68, 6.7, 7.7, 8.4], "bonds_at_the_saddle": "C–H 1.60 Å", "log10_prefactor": 13.7}], "CO*": [{"step": "CO* → CO(g)", "values": "as above"}, {"step": "CO* → C* + O*", "rev-vdW-DF2": [0.96, 2.8, -16.9, -11.8, -8.2], "r²SCAN+rVV10": [0.79, 2.83, -17.2, -12.1, -8.4], "optB88-vdW": [1.0, 2.84, -17.4, -12.2, -8.5], "RPBE": [1.24, 3.04, -19.5, -13.9, -10.0], "bonds_at_the_saddle": "C–O 1.86 Å", "log10_prefactor": 12.8}]}, "the_precursor_alone": {"about": "One dose and purge of the precursor on the clean face at 400 °C, in rev-vdW-DF2's simulation.", "gases_given_off_less_taken_up_per_nm2": {"CO(g)": 610, "C2H2(g)": 450, "H2(g)": 310, "Rh(CH2CHCH2)(CO)2(g)": -300, "CH3CHCH2(g)": 0.23}, "left_on_each_nm2": {"CCHC*": 3.6, "C2*": 0.52, "C*": 0.12}, "one_of_its_routes": "Rh(CH2CHCH2)(CO)2(g) → Rh(s) + 3/2 C2H2(g) + 2 CO(g) + H2(g)", "steps": [{"step": "Rh(CH2CHCH2)(CO)2(g) → Rh(CH2CHCH2)(CO)2*", "values": "as above"}, {"step": "Rh(CH2CHCH2)(CO)2* → Rh(CH2CHCH2)(CO)* + CO*", "values": "as above"}, {"step": "Rh(CH2CHCH2)(CO)* → Rh(CH2CHCH2)* + CO*", "rev-vdW-DF2": [0.08, 0.19, 10.6, 11.0, 11.2], "r²SCAN+rVV10": [0.12, 0.2, 10.5, 10.9, 11.1], "optB88-vdW": [0.13, 0.2, 10.5, 10.9, 11.1], "RPBE": [0.06, 0.21, 10.4, 10.8, 11.1], "bonds_at_the_saddle": "Rh–O 3.15 Å", "log10_prefactor": 12.6}, {"step": "Rh(CH2CHCH2)* → Rh* + CH2CHCH2*", "rev-vdW-DF2": [0.16, 0.38, 8.5, 9.1, 9.5], "r²SCAN+rVV10": [0.1, 0.34, 9.0, 9.5, 9.8], "optB88-vdW": [0.17, 0.41, 8.1, 8.8, 9.2], "RPBE": [0.56, 0.82, 3.8, 5.2, 6.2], "bonds_at_the_saddle": "Rh–C 2.18 Å", "log10_prefactor": 12.4}, {"step": "CH2CHCH2* → CH2CHCH* + H*", "values": "as above"}, {"step": "CH2CHCH* → CH2CHC* + H*", "values": "as above"}, {"step": "CH2CHC* → CHCHC* + H*", "values": "as above"}, {"step": "CHCHC* → CCHC* + H*", "values": "as above"}, {"step": "CCHC* → CHC* + C*", "rev-vdW-DF2": [-0.02, 1.13, 2.1, 4.2, 5.6], "r²SCAN+rVV10": [-0.18, 1.13, 2.2, 4.2, 5.6], "optB88-vdW": [0.04, 1.13, 2.2, 4.2, 5.6], "RPBE": [0.07, 1.18, 1.6, 3.7, 5.2], "bonds_at_the_saddle": "C–C 2.15 Å", "log10_prefactor": 14.1}, {"step": "CHC* + H* → C2H2*", "rev-vdW-DF2": [-0.27, 0.7, 6.0, 7.3, 8.3], "r²SCAN+rVV10": [-0.17, 0.75, 5.4, 6.8, 7.8], "optB88-vdW": [-0.4, 0.7, 6.0, 7.3, 8.3], "RPBE": [-0.39, 0.7, 6.0, 7.3, 8.2], "bonds_at_the_saddle": "C–H 1.61 Å", "log10_prefactor": 13.5}, {"step": "CO* → CO(g)", "times": "2", "values": "as above"}, {"step": "C* + H* → CH*", "rev-vdW-DF2": [-0.28, 0.74, 5.5, 6.9, 7.8], "r²SCAN+rVV10": [-0.17, 0.82, 4.7, 6.2, 7.3], "optB88-vdW": [-0.35, 0.74, 5.5, 6.9, 7.9], "RPBE": [-0.37, 0.73, 5.6, 7.0, 8.0], "bonds_at_the_saddle": "C–H 1.61 Å", "log10_prefactor": 13.4}, {"step": "2 CH* → C2H2*", "times": "1/2", "rev-vdW-DF2": [0.46, 1.14, 0.6, 2.8, 4.3], "r²SCAN+rVV10": [0.57, 1.21, -0.1, 2.1, 3.7], "optB88-vdW": [0.4, 1.13, 0.7, 2.9, 4.4], "RPBE": [0.4, 1.13, 0.8, 2.9, 4.4], "bonds_at_the_saddle": "C–C 2.31 Å", "log10_prefactor": 12.8}, {"step": "C2H2* → C2H2(g)", "times": "3/2", "rev-vdW-DF2": [2.86, 2.86, -13.0, -7.8, -4.2], "r²SCAN+rVV10": [3.15, 3.15, -16.1, -10.4, -6.4], "optB88-vdW": [2.71, 2.71, -11.5, -6.6, -3.1], "RPBE": [2.1, 2.1, -5.0, -1.2, 1.5], "log10_prefactor": 17.3}, {"step": "2 H* → H2*, with no saddle by assumption", "values": "as above"}, {"step": "H2* → H2(g)", "values": "as above"}, {"step": "Rh* → Rh(s)", "values": "as above"}]}, "by_thermodynamics": {"about": "Each reactant's most favourable overall reaction by itself or with the film, whatever its rate, among the calculated solids and this network's gases, by rev-vdW-DF2's free energy at 300 °C.", "Rh(CH2CHCH2)(CO)2": {"reaction": "Rh(CH2CHCH2)(CO)2(g) → Rh(s) + 11/4 C(s) + CO2(g) + 5/4 CH4(g)", "electronic energy, and free energy at 200, 300 and 400 °C with each gas at 1 bar, in eV": {"rev-vdW-DF2": [-2.98, -3.39, -3.47, -3.55], "r²SCAN+rVV10": [-3.1, -3.51, -3.59, -3.67], "optB88-vdW": [-2.92, -3.33, -3.41, -3.49], "RPBE": [-2.18, -2.58, -2.67, -2.74]}, "agreement": "The functionals agree on the sign at 300 °C, where they differ by up to 0.92 eV, or 28% of its mean size."}, "NH3": {"reaction": "NH3(g) → 3/2 H2(g) + 1/2 N2(g)", "electronic energy, and free energy at 200, 300 and 400 °C with each gas at 1 bar, in eV": {"rev-vdW-DF2": [0.84, -0.01, -0.12, -0.24], "r²SCAN+rVV10": [0.99, 0.14, 0.03, -0.09], "optB88-vdW": [0.77, -0.08, -0.19, -0.31], "RPBE": [0.8, -0.05, -0.16, -0.28]}, "agreement": "The functionals disagree on the sign at 300 °C, where they differ by up to 0.22 eV, or 176% of its mean size."}, "H2": "none"}, "decomposition_in_the_gas": {"method": "Single points in Gaussian bases in our DFT code, on PBE0-D3(BJ) structures, for the single steps that a search with the learned potential OrbMol-v2 found likeliest. Saddles have transition-state theory's rates, and bonds that break without one a ceiling, from rejoining at every collision. The rates are for 10 Pa of the vapour in 100 Pa of N2, and are forward ones alone, so less is lost where the products rejoin. Surfaces, chains and routes of several steps aren't counted, and can be far faster. Against 5 measured rates of silanes' and aluminium alkyls' eliminations at high pressure, the rates were off by a mean factor of 18.1 in ωB97M-V, 19.8 in PBE0-D3(BJ) and 86.0 in r²SCAN-D4. As free-energy barriers, in ωB97M-V, 8 differences between them of over 0.2 eV (0.68 on average) were 29% off, and 100% had the right sign. So ωB97M-V missed our pass mark (tenfold, with differences under 50% off and 85% right in sign). No transition metal's rate was checked, nor the slowing at low pressure. These rates aren't in the simulation.", "Rh(CH2CHCH2)(CO)2": {"fastest_at_400_°C": "Rh(CH2CHCH2)(CO)2 → Rh(CH2CHCH2)(CO) + CO", "log10 of a ceiling on the calculated channels' forward rate per second at 200, 300 and 400 °C": {"ωB97M-V": [-1.3, 1.8, 3.7], "PBE0-D3(BJ)": [-3.8, 0.0, 2.5], "r²SCAN-D4": [-5.3, -1.3, 1.5], "ωB97M(2)": [-3.3, 0.4, 2.8], "CCSD(T)": [-2.2, 1.2, 3.3]}}, "NH3": {"fastest_at_400_°C": "NH3 → NH2 + H", "log10 of a ceiling on the calculated channels' forward rate per second at 200, 300 and 400 °C": {"ωB97M-V": [-38.2, -29.6, -23.6], "PBE0-D3(BJ)": [-36.8, -28.6, -22.7], "r²SCAN-D4": [-36.3, -28.1, -22.3], "ωB97M(2)": [-38.4, -29.8, -23.8], "CCSD(T)": [-37.9, -29.4, -23.5]}}, "H2": {"fastest_at_400_°C": "H2 → 2 H", "log10 of a ceiling on the calculated channels' forward rate per second at 200, 300 and 400 °C": {"ωB97M-V": [-39.8, -31.6, -25.8], "PBE0-D3(BJ)": [-38.0, -30.1, -24.5], "r²SCAN-D4": [-39.4, -31.3, -25.6], "ωB97M(2)": [-39.8, -31.6, -25.8], "CCSD(T)": [-40.2, -31.9, -26.1]}}}}, "simulated_growth": {"about": "Simulated every 25 °C. Growth is the metal's atoms a nm² in the last cycle, and counts from 0.15. It's unlimited, as in chemical vapour deposition, if it's over 30 or if a dose of the precursor by itself still deposits over a quarter as much after 200 to 1,900 s of it, on the shared steps, which lack any traps or routes that this cycle's add. That deposit may then still be changing, by tenfold or more. What one reactant deposits otherwise is named at about that share, and etching is a net loss of the metal. Such rates assume an endless supply of gas. Self-limited growth needn't be saturated, since the cycle may clear the residues that stop a reactant by itself. A window is where growth is self-limited, the metal's share of the deposit is within 9 at.% of the film's, the precursor doesn't go on depositing with its residues, and no foreign solid is named. One is named only if it's favoured at the end of every dose (in unlimited growth, of the precursor's), among the elements and the incomplete set of compounds, nearly all binary, that were calculated. The face also has to hold over one atom a nm² of each of its foreign elements, even if only in whole ligands, so a solid may be favoured within a window too. Of several, the one that gains most for each of its atoms is named, though another may be more stable. All four functionals put every checked deposition from a halide, a carbonyl or RuO4 too far uphill, by about half of its enthalpy's mean size, so a lack of growth, or etching, may be false even where they agree.", "doubt": "The precursor's carbon has no sink in the model's main runs, so any that stays shuts the face, and limits the growth by assumption. A lack of deposition by the precursor alone, or a window's upper end, is therefore no sign that it's stable. In the other limit, if its carbon can also become graphite with no barrier, which may be too easy, the precursor alone first goes on depositing at 200 °C in rev-vdW-DF2. Only bare C atoms and chains become graphite, so any other fragments can jam the face, and delay that by over 100 K.", "rev-vdW-DF2": {"°C": [100, 150, 200, 250, 300, 350, 400], "Rh in a cycle": [0.35, 3.3, 3.9, 5.2, 17, 81, 300], "Rh from the precursor alone, with no sink for its carbon": [0, 0, 0.053, 1.2, 13, 77, 300], "Rh from the precursor alone, if its residues can form solids, and its carbon graphite, with no barrier": [0, 0, 4.1, 6.1, 40, 430, 3400], "C left in broken ligands by its first dose": [7.2, 12, 12, 12, 12, 12, 12], "at_75_°C_where_the_cycles_give_no_growth": {"left_on_each_nm2": {"CO*": 12, "H*": 0.99}, "most_limiting_step": "CO* → CO(g), in the dose and purge of Rh(CH2CHCH2)(CO)2. Its barrier on the bare face is 2.10 eV. Made ten times faster both ways, it raises the growth a few cycles later from 0.04 to 0.24, the most of 8 tried that pile up no residue. Over the last 20 of 200 more cycles the mean growth is 0.24 with that haste, and 0.04 without."}}, "r²SCAN+rVV10": {"outcomes": {"50 to 100 °C": "no growth of Rh", "125 to 250 °C": "self-limited growth", "275 to 650 °C": "unlimited growth, with solid C favoured"}, "°C": [100, 150, 200, 250, 300, 350, 400], "Rh in a cycle": [0.044, 1.4, 4.2, 4.6, 10, 51, 220], "Rh from the precursor alone, with no sink for its carbon": [0.009, 0, 0.043, 0.53, 6.2, 46, 220], "Rh from the precursor alone, if its residues can form solids, and its carbon graphite, with no barrier": [0.009, 0, 0.085, 5.0, 18, 170, 1400], "C left in broken ligands by its first dose": [7.1, 7.9, 12, 12, 12, 12, 12], "at_100_°C_where_the_cycles_give_no_growth": {"left_on_each_nm2": {"CO*": 12, "H*": 7.6, "NH*": 0.054}, "most_limiting_step": "CO* → CO(g), in the dose and purge of Rh(CH2CHCH2)(CO)2. Its barrier on the bare face is 2.30 eV. Made ten times faster both ways, it raises the growth a few cycles later from 0.044 to 0.24, the most of 8 tried that pile up no residue. Over the last 20 of 200 more cycles the mean growth is 0.24 with that haste, and 0.044 without."}}, "optB88-vdW": {"outcomes": {"50 °C": "no growth of Rh", "75 to 100 °C": "self-limited growth", "125 to 150 °C": "self-limited growth, with solid C favoured", "175 to 225 °C": "self-limited growth", "250 to 650 °C": "unlimited growth, with solid C favoured"}, "°C": [100, 150, 200, 250, 300, 350, 400], "Rh in a cycle": [0.94, 3.6, 4.2, 8.7, 73, 610, 3100], "Rh from the precursor alone, with no sink for its carbon": [0, 0.0088, 0.18, 4.6, 69, 610, 3100], "Rh from the precursor alone, if its residues can form solids, and its carbon graphite, with no barrier": [0, 0.0099, 4.2, 9.3, 90, 940, 6900], "C left in broken ligands by its first dose": [7.5, 12, 12, 12, 12, 12, 12], "at_50_°C_where_the_cycles_give_no_growth": {"left_on_each_nm2": {"CO*": 12, "H*": 0.26, "NH3*": 0.056}, "most_limiting_step": "CO* → CO(g), in the dose and purge of Rh(CH2CHCH2)(CO)2. Its barrier on the bare face is 2.00 eV. Made ten times faster both ways, it raises the growth a few cycles later from 0.029 to 0.17, the most of 8 tried that pile up no residue. Over the last 20 of 200 more cycles the mean growth is 0.17 with that haste, and 0.029 without."}}, "RPBE": {"outcomes": {"50 °C": "no growth of Rh", "75 to 125 °C": "self-limited growth, with solid C favoured", "150 °C": "self-limited growth", "175 to 200 °C": "self-limited growth, with solid C favoured", "225 to 650 °C": "unlimited growth, with solid C favoured"}, "°C": [100, 150, 200, 250, 300, 350, 400], "Rh in a cycle": [1.9, 3.3, 3.9, 12, 67, 180, 360], "Rh from the precursor alone, with no sink for its carbon": [0, 0.015, 0.54, 9.2, 64, 180, 360], "Rh from the precursor alone, if its residues can form solids, and its carbon graphite, with no barrier": [0, 0.043, 4.3, 22, 390, 9000, 140000], "C left in broken ligands by its first dose": [8.1, 10, 10, 9.8, 8.8, 7.5, 6.5], "at_50_°C_where_the_cycles_give_no_growth": {"left_on_each_nm2": {"CO*": 7.4}, "most_limiting_step": "CO* → CO(g), in the dose and purge of Rh(CH2CHCH2)(CO)2. Its barrier on the bare face is 1.58 eV. Made ten times faster both ways, it raises the growth a few cycles later from 0.076 to 0.39, the most of 8 tried that pile up no residue. Over the last 20 of 200 more cycles the mean growth is 0.39 with that haste, and 0.076 without."}}, "rev-vdW-DF2, if every adsorbate crowds every other": {"50 to 75 °C": "no growth of Rh", "100 to 225 °C": "self-limited growth", "250 to 650 °C": "unlimited growth, with solid C favoured"}}, "one_simulated_cycle": {"about": "Cycle 3 of rev-vdW-DF2's simulation at 200 °C, on each nm². Only the largest amounts are given.", "doses": [{"dose": "Rh(CH2CHCH2)(CO)2", "gases_given_off_less_taken_up": {"CO(g)": 7.9, "H2(g)": 7.3, "Rh(CH2CHCH2)(CO)2(g)": -3.9, "C2H2(g)": 0.33}, "left_after_its_purge": {"CCHC*": 3.9, "N*": 1.4, "CH3C*": 0.09}}, {"dose": "NH3", "gases_given_off_less_taken_up": {"H2(g)": 5.8, "NH3(g)": -3.8, "C2H2(g)": 0.012}, "left_after_its_purge": {"N*": 5.2, "CCHC*": 3.9}}, {"dose": "H2", "gases_given_off_less_taken_up": {"H2(g)": -20, "CH4(g)": 5.7, "NH3(g)": 3.8, "CH3CHCH2(g)": 1.8}, "left_after_its_purge": {"N*": 1.4, "C*": 0.92}}]}, "simulated_window_up_to_400_°C": {"rev-vdW-DF2": "100 to 125 and 175 to 250 °C", "r²SCAN+rVV10": "125 to 250 °C", "optB88-vdW": "75 to 100 and 175 to 225 °C", "RPBE": "150 °C", "agreement": "All have one, but no temperature is in all of them.", "rev-vdW-DF2, if every adsorbate crowds every other": "100 to 225 °C", "what the precursor's own deposition leaves of each window if its carbon can also become graphite with no barrier": {"rev-vdW-DF2": "100 to 125 and 175 °C", "r²SCAN+rVV10": "125 to 200 °C", "optB88-vdW": "75 to 100 °C", "RPBE": "150 °C"}, "caveat": "Within rev-vdW-DF2's window, a long dose of the precursor by itself favours solid C. It might go on decomposing on that solid, which the model can't show, so a real window may end far lower.", "solids_within_a_cycle": "At 200 °C rev-vdW-DF2 favours solid C after Rh(CH2CHCH2)(CO)2, by 1.19 eV an atom; and C after NH3, by 1.06 eV an atom. The model keeps such atoms on top, for another dose to remove, so a real film may be less pure, or that solid.", "self-limited growth, without the window's other conditions": {"rev-vdW-DF2": "100 to 250 °C", "r²SCAN+rVV10": "125 to 250 °C", "optB88-vdW": "75 to 225 °C", "RPBE": "75 to 200 °C"}}}